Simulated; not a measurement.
{"formula": "YAuSi", "space_group": "Pmmm", "property": "relaxed structure and formation energy", "method": {"name": "r²SCAN", "program": "our DFT code", "known_error": "On alloys and other crystals with few anions or none in our tests, it missed measured formation enthalpies by 0.05 eV per atom and volumes by 1.5% on average. Its competing phases and elements may have used any of our builds. Put on one zero, their energies agreed within 0.13 meV per atom in nine of ten, but about one magnetic run in fifty ended in another state."}, "notes": ["A learned potential took the relaxation's first steps, and DFT finished it. No distortion of lower symmetry was looked for, except any that an order of spins or orbitals brings, so the crystal may be unstable against one.", "The values with spin–orbit coupling rest on a further run, with no atom moved. All the others leave it out. In our tests on six compounds, our DFT code and VASP differed by 0.01 eV per atom on average in the coupling's effect on the formation energy.", "The hull is built from a list of measured and predicted phases of these elements, in the same method. Most of those were relaxed by a learned potential and then loosely by DFT, which in a few left the potential's cell as it was.", "In our tests the cohesive energies of 22 transition metals missed by 0.4 eV per atom on average, and a compound carries its elements' errors in proportion.", "The states at the Fermi level are averaged over about 0.1 eV.", "A label such as Y1 counts that element's sites, in the structure's order.", "The formation energy is relative to hcp Y (ferromagnetic in r²SCAN, unlike the real metal; the moments lower that metal by about 40 meV per Y atom), fcc Au and diamond Si."], "values": {"formation_energy_eV_per_atom": -0.891, "energy_above_hull_meV_per_atom": 27, "cohesive_energy_eV_per_atom": 4.96, "band_gap_eV": 0.0, "states_at_fermi_level_per_eV_per_atom": 0.37, "unenhanced_sommerfeld_coefficient_mJ_per_K2_per_mol_of_atoms": 0.87, "density_g_per_cm3": 8.44, "volume_Å3_per_atom": 20.58, "magnetic_order": "none", "formation_energy_with_spin_orbit_eV_per_atom": -0.921, "band_gap_with_spin_orbit_eV": 0.0, "states_at_fermi_level_with_spin_orbit_per_eV_per_atom": 0.38, "dimensions_of_bonding": 3, "is_polar": false, "nearest_neighbours_Å": {"Si–Si": 2.35, "Au–Si": 2.44, "Y–Au": 3.06}, "neighbours": {"Y1": "4 Au at 3.06 Å and 8 Si at 3.12 Å", "Y2": "8 Au at 3.19 Å and 4 Si at 3.21 Å", "Au": "2 Si at 2.44 Å (122° apart), 1 Au at 2.71 Å and 6 Y (2 at 3.06 and 4 at 3.19 Å)", "Si": "1 Si at 2.35 Å, 2 Au at 2.44 Å and 6 Y (4 at 3.12 and 2 at 3.21 Å)"}, "shortest_distances_of_other_pairs_Å": {"Y–Y": 3.9}, "lowest_mixture_of_other_formulas": [{"formula": "Y3Au2Si4", "space_group": "C2/m", "share_of_atoms": 0.75, "formation_energy_eV_per_atom": -0.88, "structure_is_from": "OQMD"}, {"formula": "YAu2", "space_group": "I4/mmm", "share_of_atoms": 0.25, "formation_energy_eV_per_atom": -0.919, "structure_is_from": "the Materials Project"}], "energy_above_that_mixture_meV_per_atom": -1}, "measured": ["Measured on YSiAu (P63mc): volume 20.03 Å³/atom (diffraction)."], "structure": {"cell": {"a": 3.905, "b": 4.253, "c": 7.437}, "sites": [["Y", "1a", 0, 0, 0], ["Y", "1g", 0, 0.5, 0.5], ["Au", "2s", 0.5, 0, 0.3176], ["Si", "2t", 0.5, 0.5, 0.1577]], "relaxed_in": "r²SCAN", "before_relaxation": {"source": "a calculated one from the Alexandria database", "space_group": "Pmmm", "cell": {"a": 3.879, "b": 4.28, "c": 7.517}, "sites": [["Y", "1a", 0, 0, 0], ["Y", "1g", 0, 0.5, 0.5], ["Au", "2s", 0.5, 0, 0.3182], ["Si", "2t", 0.5, 0.5, 0.1563]]}}, "notes_on_the_results": {"notes": ["The crystal lies 27 meV per atom above another structure of this formula, a measured one (COD 1510299) in space group P6_3mc. That structure has a formation energy of −0.918 eV per atom and 20.7 Å³ per atom, and is listed with 6 atoms in its primitive cell. On its own mesh of k-points, that structure's gap is zero in r²SCAN.", "No lower state came from starting with parallel spins."]}, "run_times": {"relaxation_and_ground_state": ["The learned potential PET-MAD, first guess at the structure, which DFT may not use (6 atoms): 13 s on 4 vCPUs (AMD EPYC).", "Our DFT code, r²SCAN single point, 5 runs (6 atoms): from 8 s (280 k-points, light settings) to 18 s (720 k-points) on 4 vCPUs (Intel Xeon), summing to 68 s.", "Our DFT code, r²SCAN relaxation (6 atoms, 320 k-points, 5 steps): 18 s on 4 vCPUs (Intel Xeon).", "Our DFT code, r²SCAN relaxation (6 atoms, 720 k-points, 5 steps): 22 s on 16 vCPUs (Intel Xeon).", "Our DFT code, r²SCAN single point with band energies (6 atoms, 392 k-points, bands at 296 k-points): 12 s on 16 vCPUs (Intel Xeon).", "Our DFT code, r²SCAN single point with density of states (6 atoms, 160 k-points, 1,280-point k-mesh for the density of states): 22 s on 4 vCPUs (Intel Xeon).", "Our DFT code, r²SCAN+SOC single point with density of states (6 atoms, 160 k-points, 1,280-point k-mesh for the density of states): 32 s on 16 vCPUs (Intel Xeon).", "Together these used 26 vCPU-minutes."]}}